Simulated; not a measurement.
{"formula": "SrRuZnGa2", "space_group": "P4/mmm", "property": "electric field gradients and quadrupole couplings", "method": {"name": "r²SCAN", "program": "dft", "known_error": "In our tests on 74 crystals, 83 quadrupole couplings of various elements lay typically 10% from the measured ones, and within 25% four times in five, though small ones can be far off."}, "notes": ["The gradients are for atoms at rest. Vzz is the tensor's principal value of largest size. A coupling is the size of eQVzz/h, for the isotope's tabulated quadrupole moment Q (Stone, IAEA, INDC(NDS)-0833, 2021)."], "caution": "Some of these results are doubtful; see the notes after them.", "values": {"sites": {"Sr": {"Vzz_1e21_V_per_m2": 0.55, "asymmetry": 0.0, "isotope": "87Sr", "quadrupole_coupling_size_MHz": 4.04, "highest_NQR_line_MHz": 0.674}, "Ru": {"Vzz_1e21_V_per_m2": -0.89, "asymmetry": 0.0, "isotope": "101Ru", "quadrupole_coupling_size_MHz": 9.93, "highest_NQR_line_MHz": 2.98}, "Zn": {"Vzz_1e21_V_per_m2": -14.0, "asymmetry": 0.0, "isotope": "67Zn", "quadrupole_coupling_size_MHz": 41.3, "highest_NQR_line_MHz": 12.4}, "Ga": {"Vzz_1e21_V_per_m2": -20.5, "asymmetry": 0.16, "Vzz_axis": "at right angles to c (towards a neighbouring Ru)", "isotope": "69Ga", "quadrupole_coupling_size_MHz": 84.9, "highest_NQR_line_MHz": 42.6}}}, "structure": {"cell": {"a": 4.748, "c": 4.871}, "sites": [["Sr", "1a", 0, 0, 0], ["Ru", "1d", 0.5, 0.5, 0.5], ["Zn", "1c", 0.5, 0.5, 0], ["Ga", "2e", 0, 0.5, 0.5]], "relaxed_in": "r²SCAN", "starting_structure": "a calculated one from the Alexandria database"}, "ground_state": {"method": "r²SCAN", "program": "dft", "energy_above_hull_meV_per_atom": 0, "magnetic_order": "none"}, "notes_on_the_results": {"notes": ["By Löwdin's projections, Ga's p orbital along the axis of Vzz holds 0.90 electrons, and the two across it 0.64 each on average. These counts move charge from anions to cations, so they compare only between sites with like neighbours, and to about 0.03 electron. In our tests such counts followed large changes of a gradient, but not always those of about 10%.", "At Sr, Ru and Zn, a coarser mesh of k-points may change the gradient by up to a quarter, or by 0.04 × 10²¹ V/m² where it is small."]}, "run_times": {"this_property": ["r²SCAN single point with electric field gradients, 2 runs (5 atoms): 13 s (1,694 k-points) and 28 s (3,456 k-points) on 4 vCPUs (AMD EPYC).", "r²SCAN single point (5 atoms, 810 k-points): 10 s on 4 vCPUs (AMD EPYC).", "Together these used 3.4 vCPU-minutes."]}}